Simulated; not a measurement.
{"formula": "C18H14BrN3O2", "space_group": "P-1", "property": "effective masses", "method": {"name": "r²SCAN+rVV10 without spin–orbit coupling or phonons, as the bare bands' conductivity masses, averaged over each edge's carriers at 300 K", "program": "The DFT code and BoltzTraP2 26.3.1"}, "notes": ["A carrier's mass is the harmonic mean over directions.", "The distance to the next band is the least at one k-point, among the states within 0.1 eV of the edge.", "Coordinates of k are in the reciprocal axes of the conventional cell."], "caution": "The crystal's structure or ground state is in some doubt; see the notes after the results.", "structure": {"cell": {"a": 8.092, "b": 10.317, "c": 10.649, "alpha": 61.93, "beta": 79.14, "gamma": 71.66}, "sites": [["C", "2i", 0.0128, 0.0217, 0.2429], ["C", "2i", 0.0414, 0.5501, 0.6478], ["C", "2i", 0.0945, 0.3977, 0.745], ["C", "2i", 0.1143, 0.7443, 0.3928], ["C", "2i", 0.1314, 0.6006, 0.5161], ["C", "2i", 0.1298, 0.863, 0.7223], ["C", "2i", 0.1875, 0.9547, 0.5693], ["C", "2i", 0.2363, 0.2999, 0.71], ["C", "2i", 0.2306, 0.4688, 0.0169], ["C", "2i", 0.247, 0.7233, 0.2822], ["C", "2i", 0.25, 0.3124, 0.0785], ["C", "2i", 0.2725, 0.4972, 0.4827], ["C", "2i", 0.3047, 0.5296, 0.0772], ["C", "2i", 0.3286, 0.3457, 0.5785], ["C", "2i", 0.3418, 0.2174, 0.2014], ["C", "2i", 0.3968, 0.4345, 0.2011], ["C", "2i", 0.4133, 0.2788, 0.2632], ["C", "2i", 0.4733, 0.5016, 0.2681], ["H", "2i", 0.0077, 0.992, 0.8477], ["H", "2i", 0.0245, 0.3556, 0.847], ["H", "2i", 0.0691, 0.3728, 0.3267], ["H", "2i", 0.0841, 0.772, 0.727], ["H", "2i", 0.1428, 0.0369, 0.2312], ["H", "2i", 0.1591, 0.5422, 0.9206], ["H", "2i", 0.1955, 0.2647, 0.0294], ["H", "2i", 0.2415, 0.8129, 0.7891], ["H", "2i", 0.2936, 0.6508, 0.0287], ["H", "2i", 0.3574, 0.0957, 0.252], ["H", "2i", 0.438, 0.2665, 0.5544], ["H", "2i", 0.4267, 0.5855, 0.6583], ["H", "2i", 0.4823, 0.2047, 0.3605], ["H", "2i", 0.4686, 0.4089, 0.8133], ["O", "2i", 0.2734, 0.8148, 0.1603], ["O", "2i", 0.2938, 0.9026, 0.4954], ["N", "2i", 0.0087, 0.8768, 0.3753], ["N", "2i", 0.1033, 0.1066, 0.5216], ["N", "2i", 0.3399, 0.5723, 0.3458], ["Br", "2i", 0.3073, 0.0955, 0.8495]], "relaxed_in": "r²SCAN+rVV10", "starting_structure": "a measured one from the Crystallography Open Database"}, "values": {"electron_mass_mₑ": 8.0, "electron_masses_by_direction_mₑ": {"at 12° from [1−10]": 3.5, "at 18° from the normal to the ab plane": 17, "at 24° from [110]": 42}, "electron_density_of_states_mass_mₑ": 8.5, "effective_density_of_conduction_states_at_300_K_per_cm3": 6.3e+20, "conduction_bottom_at": "zone-boundary point k = (0.5, 0.5, 0.5)", "distance_to_the_next_conduction_band_eV": 0.03, "hole_mass_mₑ": 3.4, "hole_masses_by_direction_mₑ": {"at 3° from b": 1.3, "at 16° from [1−11]": 14, "at 16° from [10−1]": 22}, "hole_density_of_states_mass_mₑ": 5.5, "effective_density_of_valence_states_at_300_K_per_cm3": 3.2e+20, "valence_top_at": "zone-boundary point k = (0, 0, 0.5)", "distance_to_the_next_valence_band_eV": 0.27}, "ground_state": {"method": "r²SCAN+rVV10", "program": "dft", "energy_above_hull_meV_per_atom": 266, "magnetic_order": "none"}, "notes_on_the_results": {"notes": ["The remaining notes are on the crystal's structure and ground state.", "In our tests on crystals of molecules, so narrow a gap in r²SCAN+rVV10 was typically 25 to 40% narrower than HSE06's, which may itself be too narrow."], "on_the_method": {"known_error": "We have no test on crystals of molecules or on bands as narrow as its electrons' and holes', whose masses depend strongly on the functional, and whose real carriers often hop as small polarons."}}, "run_times": {"this_property": ["r²SCAN+rVV10 single point with band energies, 6 runs (76 atoms, 18 k-points): from 10 s (bands at 1 k-point) to 2.7 min (bands at 320 k-points) on 16 vCPUs (Intel Xeon), summing to 8.3 min.", "BoltzTraP2, band interpolation and Boltzmann transport (76 atoms, 4 bands, 517 irreducible k-points): 3 s on 4 vCPUs (AMD EPYC).", "Together these used 2.2 vCPU-hours."]}}